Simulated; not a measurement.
{"formula": "Sc5SbAs4", "space_group": "I4/m", "property": "electric field gradients and quadrupole couplings", "method": {"name": "r²SCAN", "program": "dft", "known_error": "In our tests on 74 crystals, 83 quadrupole couplings of various elements lay typically 10% from the measured ones, and within 25% four times in five, though small ones can be far off."}, "notes": ["The gradients are for atoms at rest. Vzz is the tensor's principal value of largest size. A coupling is the size of eQVzz/h, for the isotope's tabulated quadrupole moment Q (Stone, IAEA, INDC(NDS)-0833, 2021). A site's number counts its element's sites in the structure's order.", "Spin–orbit coupling is left out, which can move the gradients at and beside Sb. In our tests it moved some heavy elements' by next to nothing, and Bi's in Bi₂Se₃ by over half."], "caution": "Some of these results are doubtful; see the notes after them.", "values": {"sites": {"Sc1": {"Vzz_1e21_V_per_m2": -1.01, "asymmetry": 0.0, "isotope": "45Sc", "quadrupole_coupling_size_MHz": 5.37, "highest_NQR_line_MHz": 1.15}, "Sc2": {"Vzz_1e21_V_per_m2": 0.53, "asymmetry": 0.7, "isotope": "45Sc", "quadrupole_coupling_size_MHz": 2.82, "highest_NQR_line_MHz": 0.573}, "Sb": {"Vzz_1e21_V_per_m2": -3.88, "asymmetry": 0.0, "isotope": "121Sb", "quadrupole_coupling_size_MHz": 51.0, "highest_NQR_line_MHz": 15.3}, "As": {"Vzz_1e21_V_per_m2": -1.69, "asymmetry": 0.32, "Vzz_axis": "at right angles to c (towards a neighbouring Sc)", "isotope": "75As", "quadrupole_coupling_size_MHz": 12.7, "highest_NQR_line_MHz": 6.45}}}, "structure": {"cell": {"a": 8.78, "c": 5.577}, "sites": [["Sc", "2a", 0, 0, 0], ["Sc", "8h", 0.1886, 0.3965, 0], ["Sb", "2b", 0, 0, 0.5], ["As", "8h", 0.1032, 0.7004, 0]], "relaxed_in": "r²SCAN", "starting_structure": "a calculated one from the Alexandria database"}, "ground_state": {"method": "r²SCAN", "program": "dft", "energy_above_hull_meV_per_atom": 28, "magnetic_order": "none"}, "notes_on_the_results": {"notes": ["By Löwdin's projections, As's p orbital along the axis of Vzz holds 1.39 electrons, and the two across it 1.39 each on average. These counts move charge from anions to cations, so they compare only between sites with like neighbours, and to about 0.03 electron. In our tests an imbalance of under 0.2 electron followed the gradient poorly.", "At Sc1, Sc2 and Sb, a coarser mesh of k-points may change the gradient by up to a quarter, or by 0.04 × 10²¹ V/m² where it is small."]}, "run_times": {"this_property": ["r²SCAN single point with electric field gradients, 2 runs (10 atoms): 11 s (864 k-points) and 17 s (2,048 k-points) on 16 vCPUs (AMD EPYC).", "r²SCAN single point (10 atoms, 384 k-points): 30 s on 4 vCPUs (AMD EPYC).", "Together these used 9.5 vCPU-minutes."]}}